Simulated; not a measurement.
{"formula": "RbKB2Br8", "space_group": "R-3", "property": "refractive index and optical absorption", "method": {"name": "r²SCAN+rVV10 by independent particles, moved to HSE06's gap, without excitons, local fields, phonons or spin–orbit coupling", "program": "dft", "known_error": "In our tests on 54 crystals with direct gaps over 1.2 eV, it missed the refractive index measured below the gap by 3% on average, while Abbe numbers were about a quarter too high, and absorption near the edge was often only half the measured."}, "notes": ["The onsets rest on HSE06's gap, which is too narrow in such halides, and leave out excitons, which lower a real edge and so take back part of that error. In our tests on five, that gap lay from 1.5 eV under the measured edge of absorption to 0.3 above it.", "The remaining notes are on the crystal's structure and ground state.", "The gap of a halide in r²SCAN+rVV10 is typically 25 to 35% too narrow, by our tests."], "caution": "Some of these results are doubtful; see the notes after them.", "structure": {"cell": {"a": 6.638, "c": 28.656}, "sites": [["Rb", "3a", 0, 0, 0], ["K", "3b", 0, 0, 0.5], ["B", "6c", 0, 0, 0.2579], ["Br", "6c", 0, 0, 0.3281], ["Br", "18f", 0.0199, 0.4142, 0.4327]], "relaxed_in": "r²SCAN+rVV10", "starting_structure": "a calculated one from the Alexandria database"}, "values": {"refractive_index_at_long_wavelengths": 1.76, "electronic_permittivity": 3.09, "refractive_index_at_589_nm": 1.79, "refractive_index_at_589_nm_by_polarisation": {"across c": 1.79, "along c": 1.78}, "birefringence_at_long_wavelengths": 0.013, "birefringence_at_589_nm": 0.014, "abbe_number": 39, "onset_of_direct_absorption_at_1_per_μm_eV": 6.04, "onset_above_band_gap_eV": 0.13, "onset_of_direct_absorption_at_10_per_μm_eV": 6.31, "direct_absorption_at_589_nm_per_μm": 0, "efficiency_of_an_ideal_solar_cell_0.5_μm_thick_by_direct_absorption_percent": 0.0}, "ground_state": {"method": "r²SCAN+rVV10", "program": "dft", "energy_above_hull_meV_per_atom": 1, "magnetic_order": "none"}, "notes_on_the_results": {"notes": ["Every transition is moved up by 0.73 eV, which makes the least direct gap 5.91 eV, as in HSE06. That is also its band gap.", "The transition across r²SCAN+rVV10's least direct gap, at Γ, is weak: its Kane energy 2|p|²/m is 0.68 eV, as a mean over polarisations (1.0 across c and 0.00 along c). That is summed over the 2 transitions within about 0.03 eV of the lowest. The first transition at that point whose mean Kane energy is 1 eV or more lies 0.40 eV higher.", "The polarisations' onsets lie close together: their spread, from where one reaches 1 per μm to where all do, is 0.02 eV.", "Up to 13 eV, the mean ε₂, smoothed by 0.1 eV, has peaks of 4.6 at 7.7 eV, 6.0 at 9.6 eV and 5.3 at 10.8 eV.", "Spin–orbit coupling, which is left out, narrows the least direct gap by 0.13 eV, and may move the onsets by as much."]}, "run_times": {"this_property": ["HSE06 single point with band energies (12 atoms, 16 k-points, bands at 4 k-points): 24 s on 16 vCPUs (Intel Xeon).", "r²SCAN+rVV10 single point with independent-particle optics (12 atoms, 49 k-points, 104 bands, k·p interpolation between the k-points): 64 s on 4 vCPUs (Intel Xeon).", "r²SCAN+rVV10 single point with independent-particle optics (12 atoms, 49 k-points, 1 k-point for the optics, 36 empty bands): 15 s on 4 vCPUs (AMD EPYC).", "Together these used 12 vCPU-minutes."]}}